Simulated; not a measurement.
{"formula": "Y4AgTe3", "space_group": "Cmmm", "property": "plasma frequency and Fermi velocity", "method": {"name": "r²SCAN+rVV10", "program": "The DFT code and BoltzTraP2 26.3.1", "known_error": "In our tests on 28 metals, its plasma frequencies missed the measured ones by 13% in the median and were mostly too high, most of all in the magnets Fe and FeSn, at 1.7 and 2.6 times the measured."}, "notes": ["BoltzTraP2 interpolated the bands from 412 irreducible k-points. The sums over the Fermi surface are at 300 K, without spin–orbit coupling. The plasma frequency is Drude's, unscreened. All electrons are taken to have one mean free path λ, which isn't calculated. Correlations that make electrons heavier are left out."], "values": {"plasma_frequency_eV": 2.84, "rms_fermi_velocity_1e5_m_per_s": 3.54, "resistivity_times_mean_free_path_1e-16_ohm_m2": 24.8, "lowest_plasma_frequency_eV": 2.57, "highest_plasma_frequency_eV": 3.07, "resistivity_times_mean_free_path_along_best_axis_1e-16_ohm_m2": 22.2, "resistivity_times_mean_free_path_along_worst_axis_1e-16_ohm_m2": 28.7}, "structure": {"cell": {"a": 8.852, "b": 12.23, "c": 4.195}, "sites": [["Ag", "2a", 0, 0, 0], ["Y", "4h", 0.2328, 0, 0.5], ["Y", "4i", 0, 0.2422, 0], ["Te", "2b", 0.5, 0, 0], ["Te", "4f", 0.25, 0.25, 0.5]], "relaxed_in": "r²SCAN+rVV10", "starting_structure": "a calculated one from the Alexandria database"}, "ground_state": {"method": "r²SCAN+rVV10", "program": "dft", "energy_above_hull_meV_per_atom": 36, "magnetic_order": "none"}, "notes_on_the_results": {"notes": ["The plasma frequency is 3.07 eV along a, 2.85 along c and 2.57 along b, with a root mean square of 2.84. On their own k-mesh, these sums have 0.70 states per eV and atom at the Fermi level.", "The resistivity times λ is 22.2 × 10⁻¹⁶ Ω m² along a, 24.2 along c and 28.7 along b, with a harmonic mean of 24.8."]}, "run_times": {"this_property": ["r²SCAN+rVV10 single point with band energies, 5 runs (8 atoms, 224 k-points): from 10 s (bands at 65 k-points) to 24 s (bands at 320 k-points) on 16 vCPUs (Intel Xeon), summing to 82 s.", "BoltzTraP2, band interpolation and Boltzmann transport, 3 runs (8 atoms, 5 bands): from 3 s (412 irreducible k-points) to 4 s (161 irreducible k-points) on 4 vCPUs (Intel Xeon), summing to 11 s.", "Together these used 23 vCPU-minutes."]}}